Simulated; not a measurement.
{"formula": "Pr3Pd6Sb5", "space_group": "Pmmn", "property": "pair of antisites", "of": {"defect": "Pd and Sb on each other's sites", "charge": 0}, "method": {"name": "r²SCAN supercell, relaxed in a fixed cell", "program": "our DFT code", "known_error": "It wasn't checked against measurement; in our tests larger cells changed it by up to 0.52 eV, and may change it by more where the two atoms aren't neighbours or leave their sites."}, "notes": ["Two nearby atoms of unlike elements, from among Pd, Pr and Sb, were exchanged in a supercell of 84 atoms that repeats every 10.3 Å, and all atoms were relaxed in the fixed cell.", "An element's sites are numbered in the order in which the structure lists them.", "The values leave out spin–orbit coupling.", "The remaining notes are on the crystal's structure and ground state.", "Pr is calculated as trivalent, with its 4f electrons held in the core, so their moment and levels are left out. Its PAW file is pslibrary's, regenerated with an added f projector that was set by agreement with VASP.", "The ground state's values with spin–orbit coupling are our DFT code's without it, plus the changes that VASP finds in r²SCAN, since our DFT code can't add it with our PAW files that hold 4f electrons in the core."], "values": {"energy_to_exchange_two_nearby_atoms_eV": 1.71}, "structure": {"origin_choice": 2, "cell": {"a": 4.463, "b": 13.489, "c": 10.262}, "sites": [["Pr", "2a", 0.25, 0.25, 0.2434], ["Pr", "4e", 0.25, 0.5774, 0.2468], ["Pd", "2b", 0.25, 0.75, 0.0117], ["Pd", "2b", 0.25, 0.75, 0.4802], ["Pd", "4e", 0.25, 0.0867, 0.9943], ["Pd", "4e", 0.25, 0.5681, 0.6064], ["Sb", "2a", 0.25, 0.25, 0.8402], ["Sb", "4e", 0.25, 0.1225, 0.5207], ["Sb", "4e", 0.25, 0.586, 0.8614]], "relaxed_in": "r²SCAN", "starting_structure": "a calculated one from the Materials Project"}, "ground_state": {"method": "r²SCAN", "program": "our DFT code", "energy_above_hull_meV_per_atom": 0, "magnetic_order_without_4f_moments": "none"}, "notes_on_the_results": {"notes": ["The cheapest pair that stays exchanged is Pd2–Sb2 (2.82 Å), whose exchange takes 1.71 eV.", "The mean distance to the atoms that were nearest to each site goes from 2.80 to 2.93 Å with Sb on Pd2's site (3 Pd and 3 Sb, which end at 2.60 to 3.37 Å) and from 2.75 to 2.74 Å with Pd on Sb2's site (1 Sb and 4 Pd, which end at 2.60 to 2.83 Å). Those atoms are each site's nearest before the swap, and needn't be so afterwards.", "A learned potential (PET-OMat) gave DFT its first guesses, and found no other low minimum by pushing the atoms around this pair, leaving aside any in which it goes back. Also relaxed: Pd2–Sb1 (3.97 Å), 0.63 eV higher; Pd4–Sb3 (2.63 Å), 0.76 eV higher; Pd4–Sb2 (4.91 Å), 0.82 eV higher; Pd2–Pr2 (3.34 Å), 0.91 eV higher; Pd3–Sb3 (2.68 Å), 1.16 eV higher; Pd3–Sb1 (5.22 Å), 1.19 eV higher; Pd3–Sb1 (5.34 Å), 1.21 eV higher; Pd1–Sb1 (6.97 Å), 1.28 eV higher; Pd1–Sb1 (6.86 Å), 1.36 eV higher; Pd4–Sb2 (5.23 Å), 1.53 eV higher. Part of that comparison is only on the relaxation's coarser k-points. Pd1–Sb1 (2.70 Å), Pd4–Sb2 (2.69 Å), Pd3–Sb1 (2.71 Å), Pd3–Pr2 (3.33 Å), Pd4–Pr2 (3.33 Å), Pd4–Sb2 (2.72 Å), Pd1–Pr2 (3.35 Å), Pd3–Sb3 (2.70 Å) and Pd4–Pr1 (3.66 Å) don't count, since on relaxing one of the two atoms goes back to its own site. But the exchange of Pd1–Sb1 (2.70 Å) then leaves another defect, with an atom of Pd 2.5 Å from the nearest Pd site. That takes only about 0.5 eV, on the relaxation's k-points and with no further check, so the crystal may disorder more easily than its swap suggests. Further pairs were relaxed only with that potential, which puts Pd1–Sb3 (2.70 Å), Pd4–Sb1 (4.92 Å), Pd2–Sb3 (4.49 Å) and 22 more higher, though it can misrank them."]}, "run_times": {"this_property": ["The learned potential PET-OMat, relaxations of a supercell with an antisite pair, 2 runs (84 atoms): 2.4 min (32 defect positions) and 2.6 min (13 defect positions) on 16 vCPUs (AMD EPYC).", "Our DFT code, r²SCAN relaxation in a fixed cell, 22 runs (84 atoms, 12 k-points): from 69 s (6 steps) to 13 min (26 steps) on 16 vCPUs, summing to 1.7 h.", "Our DFT code, r²SCAN single point, 43 runs: from 37 s (28 atoms, 216 k-points) to 11 min (84 atoms, 72 k-points) on 16 vCPUs, summing to 2.4 h.", "Our DFT code, r²SCAN single point (28 atoms, 36 k-points): 34 s on 4 vCPUs (AMD EPYC).", "Together these used 68 vCPU-hours.", "Its runs, timed or not, include those on the perfect crystal."]}}